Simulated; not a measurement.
{"formula": "Na4BeP2", "space_group": "R-3m", "property": "refractive index and optical absorption", "method": {"name": "r²SCAN by independent particles, moved to HSE06's gap, without excitons, local fields, phonons or spin–orbit coupling", "program": "dft", "known_error": "In our tests on 54 crystals with direct gaps over 1.2 eV, it missed the refractive index measured below the gap by 3% on average, while Abbe numbers were about a quarter too high, and absorption near the edge was often only half the measured."}, "notes": ["The onsets share the error of HSE06's gap. In our tests on 150 semiconductors to which it gave 1 to 4 eV, HSE06 missed the measured gap by 0.3 eV on average, and was up to about 1 eV too narrow in ionic ones.", "The remaining notes are on the crystal's structure and ground state.", "The gap in r²SCAN is typically 20 to 30% too narrow, by our tests."], "caution": "Some of these results are doubtful; see the notes after them.", "structure": {"cell": {"a": 4.922, "c": 23.305}, "sites": [["Na", "6c", 0, 0, 0.2087], ["Na", "6c", 0, 0, 0.3879], ["Be", "3a", 0, 0, 0], ["P", "6c", 0, 0, 0.0848]], "relaxed_in": "r²SCAN", "starting_structure": "a calculated one, made by putting other elements into a structure from the Materials Project or the Crystallography Open Database and relaxing it with the learned potential PET-OMat"}, "values": {"refractive_index_at_long_wavelengths": 2.26, "electronic_permittivity": 5.11, "refractive_index_at_589_nm": 2.54, "refractive_index_at_589_nm_by_polarisation": {"across c": 2.36, "along c": 2.85}, "birefringence_at_long_wavelengths": 0.348, "birefringence_at_589_nm": 0.484, "abbe_number": null, "onset_of_direct_absorption_at_1_per_μm_eV": 2.51, "onset_above_band_gap_eV": 0.84, "onset_of_direct_absorption_at_10_per_μm_eV": 3.13, "direct_absorption_at_589_nm_per_μm": 0.18, "efficiency_of_an_ideal_solar_cell_0.5_μm_thick_by_direct_absorption_percent": 10.0}, "ground_state": {"method": "r²SCAN", "program": "dft", "energy_above_hull_meV_per_atom": 9, "magnetic_order": "none"}, "notes_on_the_results": {"notes": ["Every transition is moved up by 0.20 eV, which makes the least direct gap 1.80 eV, as in HSE06. The band gap in HSE06 is 1.67 eV, and without phonons nothing is absorbed between the two.", "The transition across r²SCAN's least direct gap, at Γ, is forbidden or nearly so: its Kane energy 2|p|²/m is under 0.01 eV. The first transition at that point whose mean Kane energy is 1 eV or more lies 0.70 eV higher.", "Direct absorption that is under 1 per μm, but can still matter in a thick piece, begins at the least direct gap of 1.80 eV.", "Some polarisation reaches 1 per μm at 2.50 eV, and at 2.75 eV all of them do, a spread of 0.25 eV. By axis, it is first reached at 2.50 eV across c and 2.75 eV along c.", "Up to 9 eV, the mean ε₂, smoothed by 0.1 eV, has peaks of 8.4 at 3.5 eV and 8.9 at 4.6 eV.", "Light of 589 nm lies above the direct gap, so the index there is the real part of a complex one, which we haven't tested and which can change fast with the wavelength. The mean index rises by 0.3533 from 656 to 486 nm, for an Abbe number of 4.4, which doesn't count, since the crystal absorbs at or near those wavelengths.", "Sunlight (AM1.5G) offers 23.4 mA/cm² above the band gap of 1.67 eV, of which a film 500 nm thick on a mirror, with no reflection at its front, absorbs 8.1 by direct transitions. With only the radiative loss of a perfect absorber with that gap, a film's efficiency would be 10.0%."]}, "run_times": {"this_property": ["HSE06 single point with band energies (7 atoms, 108 k-points, bands at 2 k-points): 19 s on 16 vCPUs (Intel Xeon).", "r²SCAN single point with independent-particle optics (7 atoms, 108 k-points, 55 bands, k·p interpolation between the k-points): 27 s on 4 vCPUs (Intel Xeon).", "r²SCAN single point with independent-particle optics (7 atoms, 108 k-points, 1 k-point for the optics, 13 empty bands): 4 s on 4 vCPUs (AMD EPYC).", "Together these used 7.1 vCPU-minutes."]}}